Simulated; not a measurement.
{"formula": "RbKNbCl6", "space_group": "P-31c", "property": "band gap", "method": {"name": "HSE06, without phonons or spin–orbit coupling", "program": "dft", "known_error": "In our one test on a magnet of a 4d or 5d metal HSE06's gap was about 2 eV wider than the measured one, and in 44 magnetic insulators of 3d metals it missed by 0.7 eV on average."}, "notes": ["An atomic sphere holds only a third to three quarters of a 4d or 5d ion's spin.", "The remaining notes are on the crystal's structure and ground state.", "r²SCAN+rVV10 can choose the wrong magnetic order, or give one to a crystal that really has none."], "caution": "The crystal's structure or ground state is in some doubt; see the notes after the results.", "structure": {"cell": {"a": 7.506, "c": 11.854}, "sites": [["Rb", "2b", 0, 0, 0], ["K", "2c", "1/3", "2/3", 0.25], ["Nb", "2d", "2/3", "1/3", 0.25], ["Cl", "12i", 0.0674, 0.4064, 0.6312]], "relaxed_in": "r²SCAN+rVV10", "starting_structure": "a calculated one from the Alexandria database"}, "values": {"band_gap_eV": 1.65, "gap_type": "direct", "valence_top_at": "Γ", "conduction_bottom_at": "Γ", "least_direct_gap_eV": 1.65, "sizes_of_the_largest_moments_within_atomic_spheres_μB": {"Nb": 0.65}}, "ground_state": {"method": "r²SCAN+rVV10", "program": "dft", "energy_above_hull_meV_per_atom": 74, "band_gap_eV": 0.47, "magnetic_order": "ferromagnetic", "kind_of_order_is_decided_in_this_method": false}, "notes_on_the_results": {"notes": ["Both edges belong to the majority spin.", "The remaining notes are on the crystal's structure and ground state.", "The magnetic order is undecided, since the lowest states are too close to rank with confidence. The spins lie 7.3 Å or more apart and hardly couple, so they would be paramagnetic at all but the lowest temperatures.", "A distortion to a lower symmetry strains the crystal by up to 0.3% and shifts atoms by up to 0.04 Å, which is averaged out in the structure that is given."]}, "run_times": {"this_property": ["HSE06 single point with band energies (18 atoms, 18 k-points, bands at 5 k-points, spin-polarised): 48 s on 32 vCPUs (Intel Xeon)."]}}